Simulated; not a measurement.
{"formula": "K4BiPu3Se8", "space_group": "R-3m", "property": "electric field gradients and quadrupole couplings", "method": {"name": "r²SCAN+rVV10", "program": "dft", "known_error": "In our tests on 74 crystals, none a known magnet or with a U, 83 quadrupole couplings lay typically 10% from the measured ones, but small ones can be far off, and in four salts with nearly degenerate d orbitals Fe's Mössbauer splittings were mostly 1.6 to 3 times too large."}, "notes": ["The gradients are for atoms at rest. Vzz is the tensor's principal value of largest size. A coupling is the size of eQVzz/h, for the isotope's tabulated quadrupole moment Q (Stone, IAEA, INDC(NDS)-0833, 2021, and for Bi arXiv:2503.19488). A site's number counts its element's sites in the structure's order. The gradients are calculated with harder PAW data than usual, which can change the gradients at elements other than Bi by about a tenth.", "Spin–orbit coupling is left out, which can move the gradients at and beside Bi and Pu. In our tests it moved some heavy elements' by next to nothing, and Bi's in Bi₂Se₃ by over half.", "The gradients are those of the magnetic state, whose order, uneven filling of the orbitals or slight distortion can give a site a gradient or an asymmetry that the structure's symmetry forbids. Where it makes a site's atoms differ, the largest is given. An NQR line leaves out the hyperfine field of that order, which would split it.", "The remaining notes are on the crystal's structure and ground state.", "A partly filled 5f shell has several states in r²SCAN, and a calculation can end in one that is up to 0.1 eV per atom above the lowest, with another gap and another ranking of the magnetic orders.", "r²SCAN puts the filled 5f levels of plutonium too high and the empty ones too low, so the real gap may be much wider than r²SCAN's.", "With spin–orbit coupling a gap in r²SCAN+rVV10 is usually too narrow, so it needn't be nearer the real one than the gap without.", "r²SCAN+rVV10 can choose the wrong magnetic order, or give one to a crystal that really has none."], "caution": "The crystal's structure or ground state is in some doubt; see the notes after the results.", "structure": {"cell": {"a": 8.581, "c": 22.576}, "sites": [["K", "3a", 0, 0, 0], ["K", "9e", 0.5, 0, 0], ["Bi", "3b", 0, 0, 0.5], ["Pu", "9d", 0.5, 0, 0.5], ["Se", "6c", 0, 0, 0.2368], ["Se", "18h", 0.1655, 0.8345, 0.0961]], "relaxed_in": "r²SCAN+rVV10", "starting_structure": "a calculated one from the Alexandria database"}, "values": {"sites": {"K1": {"Vzz_1e21_V_per_m2": -1.05, "asymmetry": 0.0, "isotope": "39K", "quadrupole_coupling_size_MHz": 1.52, "highest_NQR_line_MHz": 0.762}, "K2": {"Vzz_1e21_V_per_m2": -1.17, "asymmetry": 0.01, "isotope": "39K", "quadrupole_coupling_size_MHz": 1.71, "highest_NQR_line_MHz": 0.853}, "Bi": {"Vzz_1e21_V_per_m2": -8.82, "asymmetry": 0.0, "Vzz_axis": "along c", "isotope": "209Bi", "quadrupole_coupling_size_MHz": 90.0, "highest_NQR_line_MHz": 15.0}, "Pu": {"Vzz_1e21_V_per_m2": null}, "Se1": {"Vzz_1e21_V_per_m2": 1.13, "asymmetry": 0.0}, "Se2": {"Vzz_1e21_V_per_m2": 13.3, "asymmetry": 0.0}}}, "ground_state": {"method": "r²SCAN+rVV10", "program": "dft", "energy_above_hull_meV_per_atom": 0, "magnetic_order": "ferromagnetic", "kind_of_order_is_decided_in_this_method": false}, "notes_on_the_results": {"notes": ["In 10²¹ V/m², Vzz comes out as +8.19 (asymmetry 0.13) at Pu. That isn't given as a value, since the f shell may be partly filled, and this calculation can't be relied on for which of its orbitals are filled.", "By Löwdin's projections, Bi's p orbital along the axis of Vzz holds 0.77 electrons, and the two across it 0.71 each on average. These counts move charge from anions to cations, so they compare only between sites with like neighbours, and to about 0.03 electron. In our tests an imbalance of under 0.2 electron followed the gradient poorly.", "The remaining notes are on the crystal's structure and ground state.", "The ground state's moments on plutonium are the spins alone, without the orbital moments that spin–orbit coupling brings. The real moments on plutonium, and their order, may be quite different, or they may vanish.", "The magnetic order is undecided, since the lowest states are too close to rank with confidence."]}, "run_times": {"this_property": ["r²SCAN+rVV10 single point with electric field gradients (16 atoms, 98 k-points, spin-polarised, 800 eV cutoff): 5.6 min on 16 vCPUs (Intel Xeon).", "r²SCAN+rVV10 single point (16 atoms, 98 k-points, spin-polarised): 80 s on 16 vCPUs (Intel Xeon).", "Together these used 1.9 vCPU-hours."]}}